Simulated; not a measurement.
{"formula": "Y2Ru4IrB4", "space_group": "Fmmm", "property": "surface energy and work function", "of": {"face": "(1 1 1)", "terminations": ["Ru, with Y at 0.62 Å beneath it as cut", "Y, with B at 0.28 Å beneath it as cut"]}, "method": {"name": "r²SCAN on a slab", "program": "dft", "known_error": "In our r²SCAN tests, work functions were 0.2 eV too low on average and up to 0.7 (37 faces of 16 crystals), and five elements' mean surface energies within 21% of measurement; compounds' are untested."}, "notes": ["The surface stress is rough: in our test on one face of a metal, it went from 0.8 to 1.9 N/m with the mesh and the thickness.", "The slab's two sides differ, so its energy and stress are their means, and any pair of numbers is in the order of the terminations.", "The slab is bare and stoichiometric. A learned potential (PET-OMat) chose its cut and starting positions, from which r²SCAN relaxed it, with its middle held. A reconstruction may have been missed, and no other thickness was tried.", "The values leave out spin–orbit coupling."], "values": {"mean_surface_energy_J_per_m2": 2.31, "work_function_eV": [3.83, 3.3], "mean_tensile_surface_stress_averaged_over_directions_N_per_m": 1.0, "outer_atoms_move_out_from_slab_middle_A": [{"Ru": -0.24}, {"Y": -0.34}]}, "structure": {"cell": {"a": 5.492, "b": 9.496, "c": 11.534}, "sites": [["Y", "8i", 0, 0, 0.3599], ["Ru", "8e", 0.25, 0.25, 0], ["Ru", "8f", 0.25, 0.25, 0.25], ["Ir", "4a", 0, 0, 0], ["B", "16m", 0, 0.1651, 0.1316]], "relaxed_in": "r²SCAN", "starting_structure": "a calculated one from the Open Quantum Materials Database", "slab": {"atoms": 33, "thickness_A": 13.2, "surface_cell": {"a": 5.49, "b": 6.39, "gamma": 77.6}}}, "ground_state": {"method": "r²SCAN", "program": "dft", "energy_above_hull_meV_per_atom": 13, "magnetic_order": "none"}, "notes_on_the_results": {"notes": ["The cut breaks 17.5 Y–B (3.16 to 3.18 Å), 17.5 Y–Ru (3.02 to 3.18 Å), 11.7 Ru–B (2.10 to 2.20 Å), 8.8 Ru–Ru (2.75 to 2.88 Å), 5.8 Y–Ir (3.19 Å), 5.8 Y–Y (3.23 to 3.74 Å) and 2.9 Ru–Ir (2.74 Å) bonds per nm², for the two new faces together.", "Another cut of this face gives 2.29 J/m²."]}, "run_times": {"this_property": ["The learned potential PET-OMat, first guess at the structure, which DFT may not use (11 atoms): 7 s on 4 vCPUs (Intel Xeon).", "The learned potential PET-OMat, screening and relaxations of candidate slabs, 3 runs (at most 112 atoms): from 50 s (1 face) to 5.2 min (14 faces) on 16 vCPUs, summing to 7.2 min.", "r²SCAN relaxation in a fixed cell, 5 runs (cell with vacuum): from 18 s (22 atoms, 49 k-points, 5 steps) to 3.5 min (33 atoms, 42 k-points, 8 steps) on 16 vCPUs, summing to 8.4 min.", "r²SCAN single point, 10 runs: from 29 s (11 atoms, 1,400 k-points) to 2.1 min (33 atoms, 90 k-points, cell with vacuum) on 16 vCPUs, summing to 11 min.", "Together these used 7.0 vCPU-hours.", "These runs were for 5 cuts of its faces together."]}}